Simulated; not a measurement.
{"formula": "Cd2TeSe", "space_group": "P-4m2", "property": "dielectric response", "method": {"name": "r²SCAN perturbation theory for the field, and r²SCAN+rVV10 finite displacements for the vibrations, at 0 K", "program": "dft", "known_error": "In our tests against measurements, in r²SCAN, electronic permittivities of main-group and closed-shell compounds were typically 4% too high (65 crystals), and static ones under 20 were 4% off (85, mostly measured at room temperature)."}, "notes": ["In our tests on crystals that have gaps under 1.5 eV and no Pb or Bi, the electronic permittivity was up to 40% off.", "The indices and the reflectance, at normal incidence, hold well below the gap and above the vibrations, and the polarisability is by Clausius and Mossotti's relation. A single permittivity is a mean over directions, and the single index and the reflectance follow from the mean electronic permittivity. The principal indices are listed lowest first, and the birefringence is their spread.", "Tensors have x along a and y in the plane of a and b, and a Born tensor is that of the atom at its site's listed position, with a row for each direction of the field.", "The listed frequencies are harmonic, at Γ and transverse, with each degenerate set given once. Stability away from Γ wasn't calculated.", "The static permittivity is for a cell that keeps its shape, so it leaves out any part from a piezoelectric strain.", "The values leave out spin–orbit coupling.", "The remaining notes are on the crystal's structure and ground state.", "Without spin–orbit coupling, a narrow gap in r²SCAN+rVV10 of a compound of Sb, Te, Hg or Tl can be too wide as well as too narrow.", "With spin–orbit coupling a gap in r²SCAN+rVV10 is usually too narrow, so it needn't be nearer the real one than the gap without."], "caution": "Some of these results are doubtful; see the notes after them.", "structure": {"cell": {"a": 4.47, "c": 6.284}, "sites": [["Cd", "2g", 0, 0.5, 0.2679], ["Te", "1a", 0, 0, 0], ["Se", "1c", 0.5, 0.5, 0.5]], "relaxed_in": "r²SCAN+rVV10", "starting_structure": "a calculated one from the Materials Project"}, "values": {"static_permittivity": 10.4, "electronic_permittivity": 7.11, "ionic_permittivity": 3.25, "refractive_index": 2.67, "principal_refractive_indices": [2.664, 2.667, 2.667], "birefringence": 0.003, "reflectance_below_the_gap": 0.207, "electronic_polarisability_Å3_per_formula_unit": 20.1, "static_permittivity_tensor": [[10.4, 0, 0], [0, 10.4, 0], [0, 0, 10.3]], "electronic_permittivity_tensor": [[7.11, 0, 0], [0, 7.11, 0], [0, 0, 7.1]], "born_charges_e": [{"site": "Cd", "mean": 2.24, "tensor": [[2.3, 0, 0], [0, 2.2, 0], [0, 0, 2.23]]}, {"site": "Te", "mean": -2.06, "tensor": [[-1.99, 0, 0], [0, -1.99, 0], [0, 0, -2.21]]}, {"site": "Se", "mean": -2.42, "tensor": [[-2.51, 0, 0], [0, -2.51, 0], [0, 0, -2.26]]}], "infrared_active_frequencies_cm-1": [35, 143, 148, 161, 170], "permittivity_that_each_adds": [0.0, 0.48, 1.54, 0.59, 0.64], "other_optical_frequencies_cm-1": [134], "highest_polar_longitudinal_frequency_cm-1": 191}, "measured": ["Measured on CdSe0.5Te0.5 (alloy, wurtzite, P63mc): zone-centre LO phonon 157 cm⁻¹ (single crystal, 300 K, CdTe-like mode, average of A1 and E1, far-infrared reflectivity).", "Measured on CdSe0.5Te0.5 (alloy, wurtzite, P63mc): zone-centre LO phonon 194 cm⁻¹ (single crystal, 300 K, CdSe-like mode, average of A1 and E1, far-infrared reflectivity)."], "ground_state": {"method": "r²SCAN+rVV10", "program": "dft", "energy_above_hull_meV_per_atom": 15, "magnetic_order": "none"}, "notes_on_the_results": {"notes": ["The least direct gap is only 0.92 eV in r²SCAN, whose gaps are usually too narrow, so the electronic permittivity and the figures that follow from it may be too large. In our tests r²SCAN's ε∞ was 7% above measurement in GaAs, but 29% in Cu₂O, whose band edge has d states.", "Of the 3.25 that the ions add to the mean permittivity, 1.54 comes from the vibration at 148 cm⁻¹ (kinetic energy 50% Cd and 46% Te), 0.64 from that at 170 cm⁻¹ (63% Se and 31% Cd) and 0.59 from that at 161 cm⁻¹ (79% Se and 20% Cd). The lowest vibration that adds 0.1 or more is at 143 cm⁻¹ (69% Te and 27% Cd), and adds 0.48. The polar vibrations' mean frequency, weighted by what each adds and taken over inverse squares, is 153 cm⁻¹.", "The lowest optical vibration's kinetic energy is 67% Cd, 18% Te and 15% Se, and the highest one's 63% Se and 31% Cd."]}, "run_times": {"this_property": ["r²SCAN+rVV10 finite-difference Γ-point phonons with their ground state (4 atoms, 245 k-points): 49 s on 4 vCPUs (AMD EPYC 9R45).", "r²SCAN DFPT permittivity and Born charges with their ground state (4 atoms, 245 k-points, 1,296-point k-mesh for the density and further k-points of its own for the field's response): 49 s on 4 vCPUs (Intel Xeon 6975P-C).", "Together these used 6.5 vCPU-minutes."]}}